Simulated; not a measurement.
{"reaction": "TiCl(OiPr)3 → Ti(OiPr)3 + Cl", "what": "Loss of Cl from chlorotriisopropoxotitanium as a radical, in the gas", "ligands": {"OiPr": "isopropoxo"}, "about": "Each species is calculated as one uncharged molecule in vacuum, in its lowest form found, whatever its form in a real solid, liquid or vapour. Molecules are chosen to fill series, and some have never been made.", "series": ["Loss of Cl from MCl(OiPr)3 as a radical, in the gas", "Loss of X from Ti(OiPr)3X as a radical, in the gas", "Loss of Cl from TiClZ3 as a radical, in the gas", "Loss of Cl from TiClₙ(OiPr)₄₋ₙ as a radical, in the gas"], "method": {"program": "The DFT code, in Gaussian basis sets, with all electrons and scalar relativity (X2C).", "structures": "Shapes, conformers and spins were searched with the learned potential OrbMol-v2. The lowest few of each spin were then relaxed in PBE0-D3(BJ), which also gave the harmonic vibrations. That used x2c-TZVPPall on C and H, and the energies' basis on other atoms.", "energies": "Single points on those structures, each with a search for lower electronic states, in x2c-TZVPPall (quadruple zeta from K on) with added diffuse functions, and with no counterpoise correction. Open shells are unrestricted, and so is a singlet where that lowers it. Each species has the spin that is lowest in ωB97M-V, which is the main method. ωB97M(2) is a double hybrid. Its second-order term can fail badly for a partly filled d shell, above all in the first row.", "thermal_terms": "An ideal gas at 1 bar, of rigid rotors with PBE0-D3(BJ)'s unscaled harmonic vibrations. The entropy of modes under about 100 cm⁻¹ is damped by Grimme's formula. Only one conformer counts, so entropies and free energies of floppy molecules are rough. All the methods share these terms, and the spin–orbit shift.", "charges_and_bond_orders": "Intrinsic charges and spin populations come from the DFT code's own form of intrinsic atomic orbitals, and bond orders are Wiberg–Mayer indices in similar orbitals.", "spin_orbit_coupling": "Only degenerate radicals' first-order lowering is counted, from their PBE0 orbitals, or for a free atom from the DFT code's built-in PBE atom."}, "check_against_measurements": "On 30 measured transition metals' bond enthalpies (nearly all to F, Cl or methyl, and none of them to Zr or Hf), ωB97M-V is off by a mean of 18 kJ/mol (4.8%), and passes the marks that were set beforehand. Its changes between like molecules are 23% off, and 47 of the 49 clear ones have the right sign. The other methods' mean errors are PBE0-D3(BJ) 3.7%, r²SCAN-D4 6.2%, ωB97M(2) 5.3%, CCSD(T) 3.8% on 25. CCSD(T)'s leaves out 1 case with a free Cu atom or opposed spins, withheld by a rule made after this check showed that such values can be far off.", "check_of_the_search": "Of 139 random reactions that were searched again, with 2.5 times the effort and other random starts, 0 of 263 species and 2 of 32 saddles came out over 4 kJ/mol lower. The largest fall in a barrier was 41 kJ/mol (13%). The reaction enthalpies moved by a mean of 0.1 kJ/mol (0.04%). That leaves out 1 whose repeat hadn't ended.", "products_less_reactants": {"enthalpy_at_298_K_kJ_per_mol": {"ωB97M-V": 415.3, "PBE0-D3(BJ)": 424.0, "r²SCAN-D4": 451.5, "ωB97M(2)": 430.0}, "agreement": "The 4 values agree on its sign. They span 36 kJ/mol, or 9% of ωB97M-V's.", "its_parts_kJ_per_mol": {"ωB97M-V electronic energy": 422.7, "spin–orbit shift": -3.7, "PBE0-D3(BJ) zero-point energy": -6.9, "heating to 298 K": 3.1}, "PBE0-D3(BJ)_entropy_at_298_K_J_per_mol_K": 160, "ωB97M-V_Gibbs_energy_at_1_bar_kJ_per_mol": {"298 K": 368, "500 K": 335, "700 K": 302}, "D3(BJ)_dispersion's_part_of_PBE0's_value_kJ_per_mol": 18.5}, "the_broken_bond_in_PBE0-D3(BJ)": {"ligand": "Cl", "distances_Å": {"Ti–Cl": 2.245}, "bond_order": 0.83, "relaxed_force_constant_N_per_m": 208, "ligand's_intrinsic_charge_e": -0.47, "ligand's_Bader_charge_e": -0.66, "electronic_energy_to_part_the_unrelaxed_fragments_kJ_per_mol": 472, "their_relaxation_afterwards_kJ_per_mol": {"the rest": -41, "the ligand": 0}}, "ceilings_on_the_rate": {"method": "A rough ceiling, as no path was searched: the equilibrium constant, times the rate at which the two products would rejoin if every collision of hard spheres 5 Å across did so, and at most kT/h. A barrier to rejoining, a change of spin or the need to line up makes the real rate lower, perhaps by powers of ten. It's the forward rate alone, in the high-pressure limit, so a small molecule at a reactor's pressure can be far slower, and a surface far faster. The rates aren't checked against measurements, and an error of 10 kJ/mol changes one 8-fold at 300 °C. The methods share their entropies, whose error can be tenfold too, and isn't in the spread.", "200 °C": {"log10_of_the_rate_per_s": {"ωB97M-V": -27.6, "PBE0-D3(BJ)": -28.6, "r²SCAN-D4": -31.6, "ωB97M(2)": -29.2}, "spread_across_methods_in_powers_of_ten": 4.0, "in_ωB97M-V": {"set_by": "the products' parting", "ΔH_kJ_per_mol": 415, "log10_of_the_prefactor_of_exp(−ΔH/RT)_per_s": 18.3}}, "300 °C": {"log10_of_the_rate_per_s": {"ωB97M-V": -19.6, "PBE0-D3(BJ)": -20.4, "r²SCAN-D4": -22.9, "ωB97M(2)": -21.0}, "spread_across_methods_in_powers_of_ten": 3.3, "in_ωB97M-V": {"set_by": "the products' parting", "ΔH_kJ_per_mol": 415, "log10_of_the_prefactor_of_exp(−ΔH/RT)_per_s": 18.2}}, "400 °C": {"log10_of_the_rate_per_s": {"ωB97M-V": -14.0, "PBE0-D3(BJ)": -14.7, "r²SCAN-D4": -16.8, "ωB97M(2)": -15.2}, "spread_across_methods_in_powers_of_ten": 2.8, "in_ωB97M-V": {"set_by": "the products' parting", "ΔH_kJ_per_mol": 415, "log10_of_the_prefactor_of_exp(−ΔH/RT)_per_s": 18.2}}}, "species": [{"species": "TiCl(OiPr)3", "name": "chlorotriisopropoxotitanium", "formula": "C9H21ClO3Ti", "spin": "singlet", "starts_relaxed": {"by the learned potential": 64, "by DFT, until clearly higher": 2}, "in_PBE0-D3(BJ)": {"bonds_to_the_centre": [{"ligand": "Cl", "count": 1, "distances_Å": {"Ti–Cl": 2.245}, "bond_order": 0.83, "relaxed_force_constant_N_per_m": 208, "ligand's_intrinsic_charge_e": -0.47}, {"ligand": "OiPr", "count": 3, "distances_Å": {"Ti–O": 1.771}, "bond_order": 1.05, "relaxed_force_constant_N_per_m": 384, "ligand's_intrinsic_charge_e": -0.31}], "angles_degrees": {"Cl–Ti–O": [109], "O–Ti–O": [109, 110]}, "centre's_charge_e": {"intrinsic": 1.41, "Bader": 2.26}, "dipole_moment_D": 4.15, "highest_filled_level_eV": -7.94, "orbital_gap_eV": 6.86, "zero_point_energy_kJ_per_mol": 778.2, "entropy_at_298_K_J_per_mol_K": 626, "strongest_harmonic_infrared_bands_[cm⁻¹,km/mol]": [[632, 207], [1034, 472], [1166, 851], [1191, 115], [1212, 151]], "atoms_Å": "Ti 0.000 0.000 0.000; Cl -0.884 -1.623 -1.275; C -1.872 -0.875 2.955; C -1.629 0.552 2.507; C -0.604 1.263 3.368; O -1.214 0.563 1.160; H -2.267 -0.897 3.972; H -0.937 -1.439 2.935; H -2.586 -1.367 2.293; H -2.575 1.107 2.543; H -0.442 2.282 3.014; H 0.347 0.727 3.334; H -0.940 1.308 4.406; C 3.356 0.701 1.177; C 2.792 -0.699 1.040; C 3.405 -1.460 -0.119; O 1.394 -0.642 0.878; H 4.432 0.663 1.356; H 2.886 1.226 2.010; H 3.176 1.268 0.262; H 2.975 -1.253 1.969; H 2.949 -2.446 -0.212; H 3.245 -0.916 -1.053; H 4.479 -1.584 0.029; C 0.528 3.618 -0.269; C 0.264 2.678 -1.428; C -1.148 2.801 -1.964; O 0.507 1.348 -1.029; H -0.172 3.413 0.545; H 1.544 3.491 0.107; H 0.401 4.656 -0.581; H 0.975 2.894 -2.235; H -1.313 2.090 -2.774; H -1.328 3.809 -2.343; H -1.870 2.595 -1.170"}}, {"species": "Ti(OiPr)3", "name": "triisopropoxotitanium", "formula": "C9H21O3Ti", "spin": "doublet", "⟨S²⟩_in_ωB97M-V": 0.752, "starts_relaxed": {"by the learned potential": 48, "by DFT, until clearly higher": 2}, "in_PBE0-D3(BJ)": {"bonds_to_the_centre": [{"ligand": "OiPr", "count": 3, "distances_Å": {"Ti–O": 1.795}, "bond_order": 0.95, "relaxed_force_constant_N_per_m": 378, "ligand's_intrinsic_charge_e": -0.42}], "angles_degrees": {"O–Ti–O": [119, 120, 121]}, "centre's_charge_e": {"intrinsic": 1.23, "Bader": 1.91}, "centre's_intrinsic_spin_population": 1.07, "dipole_moment_D": 0.5, "highest_filled_level_eV": -5.19, "orbital_gap_eV": 4.32, "zero_point_energy_kJ_per_mol": 771.3, "entropy_at_298_K_J_per_mol_K": 621, "strongest_harmonic_infrared_bands_[cm⁻¹,km/mol]": [[618, 212], [1059, 456], [1182, 218], [1204, 1258], [3131, 258]], "atoms_Å": "Ti 0.000 0.000 0.000; C -1.129 -3.202 1.741; C -1.299 -1.791 2.273; C -2.756 -1.444 2.519; O -0.740 -0.873 1.383; H -1.520 -3.936 2.449; H -0.075 -3.419 1.563; H -1.667 -3.312 0.796; H -0.755 -1.706 3.224; H -3.322 -1.527 1.588; H -3.197 -2.120 3.254; H -2.847 -0.422 2.888; C 0.312 -2.536 -3.034; C 1.279 -1.502 -2.490; C 1.604 -0.427 -3.510; O 0.746 -0.921 -1.339; H -0.623 -2.055 -3.329; H 0.732 -3.040 -3.907; H 0.089 -3.286 -2.274; H 2.211 -2.009 -2.205; H 2.288 0.308 -3.085; H 2.066 -0.859 -4.399; H 0.690 0.090 -3.812; C 0.713 3.836 0.882; C 0.059 3.163 -0.310; C 0.818 3.419 -1.599; O -0.042 1.790 -0.080; H 0.152 3.625 1.793; H 0.757 4.918 0.742; H 1.731 3.462 1.010; H -0.960 3.558 -0.419; H 1.838 3.037 -1.514; H 0.332 2.914 -2.436; H 0.866 4.487 -1.819"}}, {"species": "Cl", "name": "chlorine atom", "formula": "Cl", "smiles": "[Cl]", "spin": "doublet", "⟨S²⟩_in_ωB97M-V": 0.752}], "run_times": ["search over shapes, conformers and spins, with the learned potential OrbMol-v2, 2 runs (34 to 35 atoms): 220 to 565 s each on 4 vCPUs (AMD EPYC).", "PBE0-D3(BJ) relaxations and vibrations, in the DFT code, 2 runs (34 to 35 atoms): 531 to 556 s each on 16 vCPUs (AMD EPYC).", "single points in four functionals, with PBE0's charges and bond orders, in the DFT code, 2 runs (34 to 35 atoms): 213 to 230 s each on 16 vCPUs (AMD EPYC).", "PBE0-D3(BJ) relaxations and vibrations, in the DFT code (1 atoms): 5 s on 4 vCPUs (Intel Xeon).", "single points in four functionals, with PBE0's charges and bond orders, in the DFT code (1 atoms): 7 s on 4 vCPUs (Intel Xeon).", "PBE0-D3(BJ) single points of the two unrelaxed fragments, in the DFT code (34 atoms): 46 s on 8 vCPUs (AMD EPYC)."]}